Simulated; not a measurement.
{"series": "A molecule breaks one of a surface atom's bonds (the etchant: H₂O; the proton's relay: none; the surface: amorphous SiO₂ with 4.1 OH per nm²; the site: 3; the atom's end groups at first: (OH); the kind of bond: one to the solid; the earlier steps' gas: H₂O)", "what_changes": "the number of earlier steps on that atom", "about": "These values are gathered from the members' own records, and the series may have further members that aren't given here. A pair of members is compared in the methods that have both. The methods disagree on it if two put it in opposite orders, each by more than any stated margin, and it's otherwise too close to tell if one is within that margin. Signs are counted likewise. A percentage is null where the mean size is within the margin. Agreement between methods doesn't show that they're right.", "quantities": [{"quantity": "the barrier from the lowest earlier minimum on the surface to the saddle, in eV", "methods_and_checks": ["Plane-wave PAW DFT on slabs in VASP 6.6.1, with no zero-point terms. A learned potential proposed the structures, r²SCAN+rVV10 converged them, and any other method is a single point on those. Where 17 saddles from the same search were set against experiments, mostly for small molecules on silicon and metals, r²SCAN+rVV10's energy from the gas was off by 0.38 eV on average (70% of their mean size), and too low in 16. Against seven measured activation energies of eliminations from silanes, halodisilanes and germanes in the gas, r²SCAN+rVV10 with zero-point terms was off by 0.18 eV on average (8%), and missed our mark on the changes between like reactions (0.28 eV off, or about 100% of their mean size). On those molecules ωB97M-V (7%) and CCSD(T) (5%) met our marks. The highest step of one atom's removal didn't predict the measured activation energies of eight whole etches of Si and SiO₂, and missed our mark. Three of those, all by halogens or their atoms, had a stage for which no path to a stable product was found, and the other five were off by 0.8 eV on average (about 80%). These checks, and any counts of repeated searches, are from calculations in our DFT code, another code. The quickest 26 of 28 steps that were searched afresh in both codes had the same sort of outcome, though in one a search found only a part of the path. Their r²SCAN+rVV10 barriers and other energies differed by a mean 0.018 eV (under 2%), and by at most 0.05 eV but for two reaction energies (0.13 and 0.28 eV), whose searches probably found different products. The other 2 weren't compared. RPBE has no dispersion term, so can put a state that dispersion binds, as it does a large adsorbed molecule, far too high. The methods' agreement is therefore also counted without it. A value “on a cluster” is a hybrid's on the slab, corrected to the named method on a cluster that is cut from it, and so isn't independent of that hybrid's."], "members": [{"member": "1, (*O)₂Si(OH)₂, bond to *O (a back bond)", "note": "Its own record lists a doubt.", "r²SCAN+rVV10": 1.77, "CCSD(T) on a cluster": 1.94, "HSE06-D3(BJ)": 1.82, "rev-vdW-DF2": 1.7, "RPBE": 1.72, "ωB97M-V on a cluster": 1.84}, {"member": "2, (*O)Si(OH)₃, bond to *O (a back bond)", "note": "Its own record lists a doubt.", "r²SCAN+rVV10": 1.61, "CCSD(T) on a cluster": 1.79, "HSE06-D3(BJ)": 1.68, "rev-vdW-DF2": 1.59, "RPBE": 1.86, "ωB97M-V on a cluster": 1.7}], "agreement": {"margin": 0.03, "all methods but CCSD(T) on a cluster and RPBE and ωB97M-V on a cluster": {"on_each_member's_sign": {"agree": 2, "disagree": 0}, "on_each_pair's_order": {"agree": 1, "disagree": 0}}, "all methods": {"on_each_member's_sign": {"agree": 2, "disagree": 0}, "on_each_pair's_order": {"agree": 0, "disagree": 1}}, "HSE06-D3(BJ) against r²SCAN+rVV10": {"on_each_member's_sign": {"agree": 2, "disagree": 0}, "on_each_pair's_order": {"agree": 1, "disagree": 0}, "mean_difference": 0.06, "mean_absolute_difference_as_percent_of_the_mean_size": 3.6, "mean_absolute_difference_in_changes_between_members_as_percent_of_their_mean_size": 12.5}, "rev-vdW-DF2 against r²SCAN+rVV10": {"on_each_member's_sign": {"agree": 2, "disagree": 0}, "on_each_pair's_order": {"agree": 1, "disagree": 0}, "mean_difference": -0.045, "mean_absolute_difference_as_percent_of_the_mean_size": 2.7, "mean_absolute_difference_in_changes_between_members_as_percent_of_their_mean_size": 31.3}, "CCSD(T) on a cluster against r²SCAN+rVV10": {"on_each_member's_sign": {"agree": 2, "disagree": 0}, "on_each_pair's_order": {"agree": 1, "disagree": 0}, "mean_difference": 0.175, "mean_absolute_difference_as_percent_of_the_mean_size": 10.4, "mean_absolute_difference_in_changes_between_members_as_percent_of_their_mean_size": 6.3}, "RPBE against r²SCAN+rVV10": {"on_each_member's_sign": {"agree": 2, "disagree": 0}, "on_each_pair's_order": {"agree": 0, "disagree": 1}, "mean_difference": 0.1, "mean_absolute_difference_as_percent_of_the_mean_size": 8.9, "mean_absolute_difference_in_changes_between_members_as_percent_of_their_mean_size": 187.5}, "ωB97M-V on a cluster against r²SCAN+rVV10": {"on_each_member's_sign": {"agree": 2, "disagree": 0}, "on_each_pair's_order": {"agree": 1, "disagree": 0}, "mean_difference": 0.08, "mean_absolute_difference_as_percent_of_the_mean_size": 4.7, "mean_absolute_difference_in_changes_between_members_as_percent_of_their_mean_size": 12.5}}}, {"quantity": "the largest rise on the whole way from the reactants to the products, any desorption included, in eV", "methods_and_checks": ["Plane-wave PAW DFT on slabs in VASP 6.6.1, with no zero-point terms. A learned potential proposed the structures, r²SCAN+rVV10 converged them, and any other method is a single point on those. Where 17 saddles from the same search were set against experiments, mostly for small molecules on silicon and metals, r²SCAN+rVV10's energy from the gas was off by 0.38 eV on average (70% of their mean size), and too low in 16. Against seven measured activation energies of eliminations from silanes, halodisilanes and germanes in the gas, r²SCAN+rVV10 with zero-point terms was off by 0.18 eV on average (8%), and missed our mark on the changes between like reactions (0.28 eV off, or about 100% of their mean size). On those molecules ωB97M-V (7%) and CCSD(T) (5%) met our marks. The highest step of one atom's removal didn't predict the measured activation energies of eight whole etches of Si and SiO₂, and missed our mark. Three of those, all by halogens or their atoms, had a stage for which no path to a stable product was found, and the other five were off by 0.8 eV on average (about 80%). These checks, and any counts of repeated searches, are from calculations in our DFT code, another code. The quickest 26 of 28 steps that were searched afresh in both codes had the same sort of outcome, though in one a search found only a part of the path. Their r²SCAN+rVV10 barriers and other energies differed by a mean 0.018 eV (under 2%), and by at most 0.05 eV but for two reaction energies (0.13 and 0.28 eV), whose searches probably found different products. The other 2 weren't compared. RPBE has no dispersion term, so can put a state that dispersion binds, as it does a large adsorbed molecule, far too high. The methods' agreement is therefore also counted without it. A value “on a cluster” is a hybrid's on the slab, corrected to the named method on a cluster that is cut from it, and so isn't independent of that hybrid's."], "members": [{"member": "1, (*O)₂Si(OH)₂, bond to *O (a back bond)", "note": "Its own record lists a doubt.", "r²SCAN+rVV10": 1.77, "CCSD(T) on a cluster": 1.94, "HSE06-D3(BJ)": 1.82, "rev-vdW-DF2": 1.7, "RPBE": 1.72, "ωB97M-V on a cluster": 1.84}, {"member": "2, (*O)Si(OH)₃, bond to *O (a back bond)", "note": "Its own record lists a doubt.", "r²SCAN+rVV10": 1.61, "CCSD(T) on a cluster": 1.79, "HSE06-D3(BJ)": 1.68, "rev-vdW-DF2": 1.59, "RPBE": 1.86, "ωB97M-V on a cluster": 1.7}], "agreement": {"margin": 0.03, "all methods but CCSD(T) on a cluster and RPBE and ωB97M-V on a cluster": {"on_each_member's_sign": {"agree": 2, "disagree": 0}, "on_each_pair's_order": {"agree": 1, "disagree": 0}}, "all methods": {"on_each_member's_sign": {"agree": 2, "disagree": 0}, "on_each_pair's_order": {"agree": 0, "disagree": 1}}, "HSE06-D3(BJ) against r²SCAN+rVV10": {"on_each_member's_sign": {"agree": 2, "disagree": 0}, "on_each_pair's_order": {"agree": 1, "disagree": 0}, "mean_difference": 0.06, "mean_absolute_difference_as_percent_of_the_mean_size": 3.6, "mean_absolute_difference_in_changes_between_members_as_percent_of_their_mean_size": 12.5}, "rev-vdW-DF2 against r²SCAN+rVV10": {"on_each_member's_sign": {"agree": 2, "disagree": 0}, "on_each_pair's_order": {"agree": 1, "disagree": 0}, "mean_difference": -0.045, "mean_absolute_difference_as_percent_of_the_mean_size": 2.7, "mean_absolute_difference_in_changes_between_members_as_percent_of_their_mean_size": 31.3}, "CCSD(T) on a cluster against r²SCAN+rVV10": {"on_each_member's_sign": {"agree": 2, "disagree": 0}, "on_each_pair's_order": {"agree": 1, "disagree": 0}, "mean_difference": 0.175, "mean_absolute_difference_as_percent_of_the_mean_size": 10.4, "mean_absolute_difference_in_changes_between_members_as_percent_of_their_mean_size": 6.3}, "RPBE against r²SCAN+rVV10": {"on_each_member's_sign": {"agree": 2, "disagree": 0}, "on_each_pair's_order": {"agree": 0, "disagree": 1}, "mean_difference": 0.1, "mean_absolute_difference_as_percent_of_the_mean_size": 8.9, "mean_absolute_difference_in_changes_between_members_as_percent_of_their_mean_size": 187.5}, "ωB97M-V on a cluster against r²SCAN+rVV10": {"on_each_member's_sign": {"agree": 2, "disagree": 0}, "on_each_pair's_order": {"agree": 1, "disagree": 0}, "mean_difference": 0.08, "mean_absolute_difference_as_percent_of_the_mean_size": 4.7, "mean_absolute_difference_in_changes_between_members_as_percent_of_their_mean_size": 12.5}}}, {"quantity": "the saddle's energy from the gas, in eV", "methods_and_checks": ["Plane-wave PAW DFT on slabs in VASP 6.6.1, with no zero-point terms. A learned potential proposed the structures, r²SCAN+rVV10 converged them, and any other method is a single point on those. Where 17 saddles from the same search were set against experiments, mostly for small molecules on silicon and metals, r²SCAN+rVV10's energy from the gas was off by 0.38 eV on average (70% of their mean size), and too low in 16. Against seven measured activation energies of eliminations from silanes, halodisilanes and germanes in the gas, r²SCAN+rVV10 with zero-point terms was off by 0.18 eV on average (8%), and missed our mark on the changes between like reactions (0.28 eV off, or about 100% of their mean size). On those molecules ωB97M-V (7%) and CCSD(T) (5%) met our marks. The highest step of one atom's removal didn't predict the measured activation energies of eight whole etches of Si and SiO₂, and missed our mark. Three of those, all by halogens or their atoms, had a stage for which no path to a stable product was found, and the other five were off by 0.8 eV on average (about 80%). These checks, and any counts of repeated searches, are from calculations in our DFT code, another code. The quickest 26 of 28 steps that were searched afresh in both codes had the same sort of outcome, though in one a search found only a part of the path. Their r²SCAN+rVV10 barriers and other energies differed by a mean 0.018 eV (under 2%), and by at most 0.05 eV but for two reaction energies (0.13 and 0.28 eV), whose searches probably found different products. The other 2 weren't compared. RPBE has no dispersion term, so can put a state that dispersion binds, as it does a large adsorbed molecule, far too high. The methods' agreement is therefore also counted without it. A value “on a cluster” is a hybrid's on the slab, corrected to the named method on a cluster that is cut from it, and so isn't independent of that hybrid's."], "members": [{"member": "1, (*O)₂Si(OH)₂, bond to *O (a back bond)", "note": "Its own record lists a doubt.", "r²SCAN+rVV10": 0.98, "CCSD(T) on a cluster": 1.23, "HSE06-D3(BJ)": 1.09, "rev-vdW-DF2": 0.96, "RPBE": 1.36, "ωB97M-V on a cluster": 1.12}, {"member": "2, (*O)Si(OH)₃, bond to *O (a back bond)", "note": "Its own record lists a doubt.", "r²SCAN+rVV10": 0.9, "CCSD(T) on a cluster": 1.17, "HSE06-D3(BJ)": 1.02, "rev-vdW-DF2": 0.94, "RPBE": 1.57, "ωB97M-V on a cluster": 1.07}], "agreement": {"margin": 0.03, "all methods but CCSD(T) on a cluster and RPBE and ωB97M-V on a cluster": {"on_each_member's_sign": {"agree": 2, "disagree": 0}, "on_each_pair's_order": {"agree": 0, "disagree": 0, "too_close_to_tell": 1}}, "all methods": {"on_each_member's_sign": {"agree": 2, "disagree": 0}, "on_each_pair's_order": {"agree": 0, "disagree": 1}}, "HSE06-D3(BJ) against r²SCAN+rVV10": {"on_each_member's_sign": {"agree": 2, "disagree": 0}, "on_each_pair's_order": {"agree": 1, "disagree": 0}, "mean_difference": 0.115, "mean_absolute_difference_as_percent_of_the_mean_size": 12.2, "mean_absolute_difference_in_changes_between_members_as_percent_of_their_mean_size": 12.5}, "rev-vdW-DF2 against r²SCAN+rVV10": {"on_each_member's_sign": {"agree": 2, "disagree": 0}, "on_each_pair's_order": {"agree": 0, "disagree": 0, "too_close_to_tell": 1}, "mean_difference": 0.01, "mean_absolute_difference_as_percent_of_the_mean_size": 3.2, "mean_absolute_difference_in_changes_between_members_as_percent_of_their_mean_size": 75.0}, "CCSD(T) on a cluster against r²SCAN+rVV10": {"on_each_member's_sign": {"agree": 2, "disagree": 0}, "on_each_pair's_order": {"agree": 1, "disagree": 0}, "mean_difference": 0.26, "mean_absolute_difference_as_percent_of_the_mean_size": 27.7, "mean_absolute_difference_in_changes_between_members_as_percent_of_their_mean_size": 25.0}, "RPBE against r²SCAN+rVV10": {"on_each_member's_sign": {"agree": 2, "disagree": 0}, "on_each_pair's_order": {"agree": 0, "disagree": 1}, "mean_difference": 0.525, "mean_absolute_difference_as_percent_of_the_mean_size": 55.9, "mean_absolute_difference_in_changes_between_members_as_percent_of_their_mean_size": 362.5}, "ωB97M-V on a cluster against r²SCAN+rVV10": {"on_each_member's_sign": {"agree": 2, "disagree": 0}, "on_each_pair's_order": {"agree": 1, "disagree": 0}, "mean_difference": 0.155, "mean_absolute_difference_as_percent_of_the_mean_size": 16.5, "mean_absolute_difference_in_changes_between_members_as_percent_of_their_mean_size": 37.5}}}, {"quantity": "the adsorption energy, in eV", "methods_and_checks": ["Plane-wave PAW DFT on slabs in VASP 6.6.1, with no zero-point terms. A learned potential proposed the structures, r²SCAN+rVV10 converged them, and any other method is a single point on those. Where 17 saddles from the same search were set against experiments, mostly for small molecules on silicon and metals, r²SCAN+rVV10's energy from the gas was off by 0.38 eV on average (70% of their mean size), and too low in 16. Against seven measured activation energies of eliminations from silanes, halodisilanes and germanes in the gas, r²SCAN+rVV10 with zero-point terms was off by 0.18 eV on average (8%), and missed our mark on the changes between like reactions (0.28 eV off, or about 100% of their mean size). On those molecules ωB97M-V (7%) and CCSD(T) (5%) met our marks. The highest step of one atom's removal didn't predict the measured activation energies of eight whole etches of Si and SiO₂, and missed our mark. Three of those, all by halogens or their atoms, had a stage for which no path to a stable product was found, and the other five were off by 0.8 eV on average (about 80%). These checks, and any counts of repeated searches, are from calculations in our DFT code, another code. The quickest 26 of 28 steps that were searched afresh in both codes had the same sort of outcome, though in one a search found only a part of the path. Their r²SCAN+rVV10 barriers and other energies differed by a mean 0.018 eV (under 2%), and by at most 0.05 eV but for two reaction energies (0.13 and 0.28 eV), whose searches probably found different products. The other 2 weren't compared. RPBE has no dispersion term, so can put a state that dispersion binds, as it does a large adsorbed molecule, far too high. The methods' agreement is therefore also counted without it. A value “on a cluster” is a hybrid's on the slab, corrected to the named method on a cluster that is cut from it, and so isn't independent of that hybrid's."], "members": [{"member": "1, (*O)₂Si(OH)₂, bond to *O (a back bond)", "note": "Its own record lists a doubt.", "r²SCAN+rVV10": -0.8, "CCSD(T) on a cluster": -0.72, "HSE06-D3(BJ)": -0.73, "rev-vdW-DF2": -0.74, "RPBE": -0.36, "ωB97M-V on a cluster": -0.72}, {"member": "2, (*O)Si(OH)₃, bond to *O (a back bond)", "note": "Its own record lists a doubt.", "r²SCAN+rVV10": -0.71, "CCSD(T) on a cluster": -0.62, "HSE06-D3(BJ)": -0.65, "rev-vdW-DF2": -0.65, "RPBE": -0.29, "ωB97M-V on a cluster": -0.64}], "agreement": {"margin": 0.03, "all methods but CCSD(T) on a cluster and RPBE and ωB97M-V on a cluster": {"on_each_member's_sign": {"agree": 2, "disagree": 0}, "on_each_pair's_order": {"agree": 1, "disagree": 0}}, "all methods": {"on_each_member's_sign": {"agree": 2, "disagree": 0}, "on_each_pair's_order": {"agree": 1, "disagree": 0}}, "HSE06-D3(BJ) against r²SCAN+rVV10": {"on_each_member's_sign": {"agree": 2, "disagree": 0}, "on_each_pair's_order": {"agree": 1, "disagree": 0}, "mean_difference": 0.065, "mean_absolute_difference_as_percent_of_the_mean_size": 8.6, "mean_absolute_difference_in_changes_between_members_as_percent_of_their_mean_size": 11.1}, "rev-vdW-DF2 against r²SCAN+rVV10": {"on_each_member's_sign": {"agree": 2, "disagree": 0}, "on_each_pair's_order": {"agree": 1, "disagree": 0}, "mean_difference": 0.06, "mean_absolute_difference_as_percent_of_the_mean_size": 7.9, "mean_absolute_difference_in_changes_between_members_as_percent_of_their_mean_size": 0.0}, "CCSD(T) on a cluster against r²SCAN+rVV10": {"on_each_member's_sign": {"agree": 2, "disagree": 0}, "on_each_pair's_order": {"agree": 1, "disagree": 0}, "mean_difference": 0.085, "mean_absolute_difference_as_percent_of_the_mean_size": 11.3, "mean_absolute_difference_in_changes_between_members_as_percent_of_their_mean_size": 11.1}, "RPBE against r²SCAN+rVV10": {"on_each_member's_sign": {"agree": 2, "disagree": 0}, "on_each_pair's_order": {"agree": 1, "disagree": 0}, "mean_difference": 0.43, "mean_absolute_difference_as_percent_of_the_mean_size": 57.0, "mean_absolute_difference_in_changes_between_members_as_percent_of_their_mean_size": 22.2}, "ωB97M-V on a cluster against r²SCAN+rVV10": {"on_each_member's_sign": {"agree": 2, "disagree": 0}, "on_each_pair's_order": {"agree": 1, "disagree": 0}, "mean_difference": 0.075, "mean_absolute_difference_as_percent_of_the_mean_size": 9.9, "mean_absolute_difference_in_changes_between_members_as_percent_of_their_mean_size": 11.1}}}, {"quantity": "the reaction energy, in eV", "methods_and_checks": ["Plane-wave PAW DFT on slabs in VASP 6.6.1, with no zero-point terms. A learned potential proposed the structures, r²SCAN+rVV10 converged them, and any other method is a single point on those. Where 17 saddles from the same search were set against experiments, mostly for small molecules on silicon and metals, r²SCAN+rVV10's energy from the gas was off by 0.38 eV on average (70% of their mean size), and too low in 16. Against seven measured activation energies of eliminations from silanes, halodisilanes and germanes in the gas, r²SCAN+rVV10 with zero-point terms was off by 0.18 eV on average (8%), and missed our mark on the changes between like reactions (0.28 eV off, or about 100% of their mean size). On those molecules ωB97M-V (7%) and CCSD(T) (5%) met our marks. The highest step of one atom's removal didn't predict the measured activation energies of eight whole etches of Si and SiO₂, and missed our mark. Three of those, all by halogens or their atoms, had a stage for which no path to a stable product was found, and the other five were off by 0.8 eV on average (about 80%). These checks, and any counts of repeated searches, are from calculations in our DFT code, another code. The quickest 26 of 28 steps that were searched afresh in both codes had the same sort of outcome, though in one a search found only a part of the path. Their r²SCAN+rVV10 barriers and other energies differed by a mean 0.018 eV (under 2%), and by at most 0.05 eV but for two reaction energies (0.13 and 0.28 eV), whose searches probably found different products. The other 2 weren't compared. RPBE has no dispersion term, so can put a state that dispersion binds, as it does a large adsorbed molecule, far too high. The methods' agreement is therefore also counted without it. A value “on a cluster” is a hybrid's on the slab, corrected to the named method on a cluster that is cut from it, and so isn't independent of that hybrid's."], "members": [{"member": "1, (*O)₂Si(OH)₂, bond to *O (a back bond)", "note": "Its own record lists a doubt. It's to the lowest product found. The path's own is -0.46 eV in r²SCAN+rVV10.", "r²SCAN+rVV10": -0.64, "HSE06-D3(BJ)": -0.58, "rev-vdW-DF2": -0.53, "RPBE": -0.26}, {"member": "2, (*O)Si(OH)₃, bond to *O (a back bond)", "note": "Its own record lists a doubt.", "r²SCAN+rVV10": 0.79, "CCSD(T) on a cluster": 0.82, "HSE06-D3(BJ)": 0.8, "rev-vdW-DF2": 0.7, "RPBE": 0.09, "ωB97M-V on a cluster": 0.8}], "agreement": {"margin": 0.03, "all methods but RPBE and CCSD(T) on a cluster and ωB97M-V on a cluster": {"on_each_member's_sign": {"agree": 2, "disagree": 0}, "on_each_pair's_order": {"agree": 1, "disagree": 0}}, "all methods": {"on_each_member's_sign": {"agree": 2, "disagree": 0}, "on_each_pair's_order": {"agree": 1, "disagree": 0}}, "HSE06-D3(BJ) against r²SCAN+rVV10": {"on_each_member's_sign": {"agree": 2, "disagree": 0}, "on_each_pair's_order": {"agree": 1, "disagree": 0}, "mean_difference": 0.035, "mean_absolute_difference_as_percent_of_the_mean_size": 4.9, "mean_absolute_difference_in_changes_between_members_as_percent_of_their_mean_size": 3.5}, "rev-vdW-DF2 against r²SCAN+rVV10": {"on_each_member's_sign": {"agree": 2, "disagree": 0}, "on_each_pair's_order": {"agree": 1, "disagree": 0}, "mean_difference": 0.01, "mean_absolute_difference_as_percent_of_the_mean_size": 14.0, "mean_absolute_difference_in_changes_between_members_as_percent_of_their_mean_size": 14.0}, "RPBE against r²SCAN+rVV10": {"on_each_member's_sign": {"agree": 2, "disagree": 0}, "on_each_pair's_order": {"agree": 1, "disagree": 0}, "mean_difference": -0.16, "mean_absolute_difference_as_percent_of_the_mean_size": 75.5, "mean_absolute_difference_in_changes_between_members_as_percent_of_their_mean_size": 75.5}}}]}